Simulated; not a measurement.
{"formula": "SrGa2Br4", "space_group": "C2/m", "property": "band gap", "method": {"name": "HSE06, without phonons or spin–orbit coupling, but for the values that name the coupling", "program": "dft", "known_error": "In our tests on 31 oxides and halides of Zn, Cd, Ga, In, Ge, Sn or Sb, HSE06's gap was nearly always narrower than the measured one, by 0.55 eV on average."}, "notes": ["HSE06's band edges were sought on its k-mesh, at points where the ground state's bands lie at or near their edges, and where its own levels pointed to a narrower gap. So a place that symmetry doesn't fix is usually taken from those bands, and is only rough.", "Coordinates of k are in the reciprocal axes of the conventional cell."], "caution": "The crystal's structure or ground state is in some doubt; see the notes after the results.", "values": {"band_gap_eV": 3.09, "gap_type": "indirect", "valence_top_at": "near k = (0, 0.06, 0)", "conduction_bottom_at": "near k = (0.01, 0.22, −0.5)", "least_direct_gap_eV": 3.3, "least_direct_gap_at": "near k = (0.38, 0, 0.01)", "band_gap_with_spin_orbit_eV": 3.08}, "structure": {"cell": {"a": 16.701, "b": 4.36, "c": 6.186, "beta": 102.86}, "sites": [["Sr", "2a", 0, 0, 0], ["Ga", "4i", 0.2743, 0, 0.3595], ["Br", "4i", 0.1602, 0, 0.8377], ["Br", "4i", 0.4225, 0, 0.6889]], "relaxed_in": "r²SCAN+rVV10", "starting_structure": "a calculated one from the Alexandria database"}, "ground_state": {"method": "r²SCAN+rVV10", "program": "dft", "energy_above_hull_meV_per_atom": 117, "band_gap_eV": 2.7, "magnetic_order": "none"}, "notes_on_the_results": {"notes": ["The gap with spin–orbit coupling is HSE06's, less the 0.01 eV that the coupling takes from the gap in r²SCAN on this structure.", "The remaining notes are on the crystal's structure and ground state.", "The crystal's relaxation moved far from the starting structure."]}, "run_times": {"this_property": ["HSE06 single point with band energies (7 atoms, 48 k-points, bands at 11 k-points): 22 s on 16 vCPUs (Intel Xeon).", "r²SCAN single point, 2 runs (7 atoms): 7 s (48 k-points) and 11 s (200 k-points) on 4 vCPUs (Intel Xeon).", "r²SCAN single point with band energies, 3 runs (7 atoms, 48 k-points): from 10 s (bands at 69 k-points) to 13 s (bands at 45 k-points) on 4 vCPUs (Intel Xeon), summing to 36 s.", "r²SCAN+SOC single point with band energies (7 atoms, 48 k-points, with a search for the band edges over many further k-points): 15 s on 16 vCPUs (Intel Xeon).", "Together these used 13 vCPU-minutes.", "Of these, the runs added for a study of the band edges with spin–orbit coupling (methods run: r²SCAN, r²SCAN+SOC) used 7.6 vCPU-minutes.", "A calculation may also rest on runs that weren't added for it."]}}